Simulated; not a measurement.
{"formula": "Cu3AgAl2", "space_group": "C2/c", "property": "electric field gradients and quadrupole couplings", "method": {"name": "r²SCAN", "program": "dft", "known_error": "In our tests on 74 crystals, 83 quadrupole couplings of various elements lay typically 10% from the measured ones, and within 25% four times in five, though small ones can be far off."}, "notes": ["The gradients are for atoms at rest. Vzz is the tensor's principal value of largest size. A coupling is the size of eQVzz/h, for the isotope's tabulated quadrupole moment Q (Stone, IAEA, INDC(NDS)-0833, 2021). A site's number counts its element's sites in the structure's order."], "caution": "Some of these results are doubtful; see the notes after them.", "values": {"sites": {"Cu1": {"Vzz_1e21_V_per_m2": 1.66, "asymmetry": 0.75, "Vzz_axis": "along b", "isotope": "63Cu", "quadrupole_coupling_size_MHz": 8.84, "highest_NQR_line_MHz": 4.81}, "Cu2": {"Vzz_1e21_V_per_m2": 2.44, "asymmetry": 0.54, "Vzz_axis": "at 90° to its shortest bond (to Cu)", "isotope": "63Cu", "quadrupole_coupling_size_MHz": 13.0, "highest_NQR_line_MHz": 6.8}, "Ag": {"Vzz_1e21_V_per_m2": 3.57, "asymmetry": 0.21}, "Al": {"Vzz_1e21_V_per_m2": -0.52, "asymmetry": 0.7, "isotope": "27Al", "quadrupole_coupling_size_MHz": 1.86, "highest_NQR_line_MHz": 0.516}}}, "structure": {"cell": {"a": 5.244, "b": 7.718, "c": 8.328, "beta": 107.48}, "sites": [["Cu", "4e", 0, 0.1237, 0.25], ["Cu", "8f", 0.1597, 0.1245, 0.5684], ["Ag", "4e", 0, 0.6258, 0.25], ["Al", "8f", 0.173, 0.3748, 0.0978]], "relaxed_in": "r²SCAN", "starting_structure": "a calculated one from the Alexandria database"}, "ground_state": {"method": "r²SCAN", "program": "dft", "energy_above_hull_meV_per_atom": 90, "magnetic_order": "none"}, "notes_on_the_results": {"notes": ["At Cu1, a coarser mesh of k-points changes the gradient by 10%.", "At Cu2, a coarser mesh of k-points changes the gradient by 7%.", "By Löwdin's projections, Cu1's d orbitals hold 9.76 electrons, and dxy + dx²−y² − (dxz + dyz)/2 − dz² is +0.01, with z along the axis of Vzz; Cu2's d orbitals hold 9.75 electrons, and dxy + dx²−y² − (dxz + dyz)/2 − dz² is +0.03, with z along the axis of Vzz. These counts move charge from anions to cations, so they compare only between sites with like neighbours, and to about 0.03 electron. A positive imbalance makes Vzz more positive, but uneven p orbitals, which aren't counted, often outweigh it.", "At Ag and Al, a coarser mesh of k-points may change the gradient by up to a quarter, or by 0.04 × 10²¹ V/m² where it is small.", "The remaining notes are on the crystal's structure and ground state.", "The crystal's structure is within 0.1 Å of space group Fddd."]}, "run_times": {"this_property": ["r²SCAN single point with electric field gradients, 2 runs (12 atoms): 19 s (600 k-points) and 24 s (1,152 k-points) on 16 vCPUs (Intel Xeon).", "r²SCAN single point (12 atoms, 600 k-points): 25 s on 16 vCPUs (Intel Xeon).", "Together these used 18 vCPU-minutes."]}}